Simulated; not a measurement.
{"formula": "MnHPO3", "space_group": "P2_1/c", "property": "band gap and magnetic moments under pressure", "method": {"name": "r²SCAN+U (U = 1.7 eV on Mn), from cells of slightly less and more volume with the shape and atoms relaxed, at 0 K", "program": "dft", "known_error": "In our tests of r²SCAN on nine mostly stiff crystals without moments, the gap's dE/d ln V was on average 1.0 eV from the measured one and its dE/dP 7 meV per GPa, though a soft crystal's error per GPa can be many times that, and those tests say nothing of a magnet's slopes."}, "notes": ["The remaining notes are on the crystal's structure and ground state.", "In our tests on oxides of divalent Mn or Ni, the gap in r²SCAN with a U was mostly too narrow, by up to 1.8 eV.", "r²SCAN+U can choose the wrong magnetic order, or give one to a crystal that really has none."], "caution": "Some of these results are doubtful; see the notes after them.", "values": {"gap_slope_with_pressure_meV_per_GPa": -16.5, "gap_slope_with_log_volume_eV": 0.98, "least_direct_gap_slope_with_log_volume_eV": 1.28, "log_moment_slope_with_log_volume": 0.04, "hydrostatic_bulk_modulus_GPa": 59.8}, "structure": {"cell": {"a": 8.078, "b": 8.226, "c": 10.428, "beta": 124.89}, "sites": [["Mn", "4e", 0.027, 0.2083, 0.0127], ["Mn", "4e", 0.3219, 0.134, 0.8759], ["H", "4e", 0.2709, 0.5806, 0.877], ["H", "4e", 0.4007, 0.5062, 0.1449], ["P", "4e", 0.0919, 0.0074, 0.314], ["P", "4e", 0.4479, 0.6477, 0.2341], ["O", "4e", 0.0153, 0.5134, 0.3645], ["O", "4e", 0.0437, 0.084, 0.6518], ["O", "4e", 0.1493, 0.1746, 0.3934], ["O", "4e", 0.2833, 0.7288, 0.6411], ["O", "4e", 0.3483, 0.2081, 0.2273], ["O", "4e", 0.4687, 0.5917, 0.3838]], "relaxed_in": "r²SCAN+U (U = 1.7 eV on Mn)", "starting_structure": "a measured one from the Crystallography Open Database"}, "ground_state": {"method": "r²SCAN+U", "program": "dft", "energy_above_hull_meV_per_atom": 0, "band_gap_eV": 4.68, "magnetic_order": "antiferromagnetic"}, "notes_on_the_results": {"notes": ["With 2% less and more volume (steps of 0.02 in ln V), and the shape and atoms relaxed, in the same magnetic order, the pressure changes by +1.24 and −1.15 GPa, which is a bulk modulus of 59.8 GPa. Each 1% of volume changes a by 0.34%, b by 0.41% and c by 0.24%, and the angles too.", "The r²SCAN+U gap changes by −18 meV when squeezed and by +22 meV when stretched, so dE/d ln V is 0.98 eV and dE/dP is −16.5 meV per GPa.", "The least direct gap changes by −26 meV when squeezed and by +25 meV when stretched, so its dE/d ln V is 1.28 eV and its dE/dP is −21.4 meV per GPa.", "The integral of the spin density's size, which is 0.82 μB per atom, changes by −0.07% when squeezed and by +0.07% when stretched, so d ln m/d ln V is 0.04.", "A slope of under 1 eV in the volume is within the method's error, so even its sign is unsure."]}, "run_times": {"this_property": ["r²SCAN+U relaxation in a fixed cell, 9 runs (48 atoms, 72 k-points, spin-polarised): from 64 s (3 steps) to 5.7 min (4 steps) on 16 vCPUs, summing to 29 min.", "r²SCAN+U single point with band energies, 3 runs (48 atoms, 72 k-points, spin-polarised): from 2.3 min (bands at 71 k-points) to 4.0 min (bands at 70 k-points) on 16 vCPUs, summing to 9.9 min.", "Together these used 10 vCPU-hours."]}}